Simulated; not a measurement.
{"step": "Rh(EtCp)(chd)* → Rh(cyclo[CH2CHCHCHCHCH])(EtCp)* + H*", "covered_by": "NH*, 9 in the cell, or 5.7 a nm²", "abbreviations": {"EtCp": "ethylcyclopentadienyl, C7H9", "chd": "1,3-cyclohexadiene, C6H8"}, "face": "Rh(111)", "about": "Part of a network of reactions for the thermal atomic layer deposition of Rh on itself. The slab was cut from the crystal at rev-vdW-DF2's lattice (a = 3.811 Å), and is 6.6 Å thick, with its lowest 50% of atoms held. In rev-vdW-DF2's tests of this slab with Cl, CO and an adatom, a finer k-mesh than the energies' moved an energy of adsorption by up to 0.01 eV (0.6%), a wider cell (where the site was the same) by 0.04 eV (2.1%), and more held layers by 0.06 eV (3.0%), where the percentages are of those energies' mean size. The clean slab has no moment in rev-vdW-DF2, but r²SCAN+rVV10 has a magnetic state that is 3 meV an atom lower, which isn't used.", "method": "Plane-wave PAW DFT in our DFT code. rev-vdW-DF2 made the structures and vibrations, from starts that learned potentials proposed, and r²SCAN+rVV10, optB88-vdW and RPBE are single points on those structures. optB88-vdW is close kin to rev-vdW-DF2, so their agreement shows little. RPBE has no dispersion, so it binds large fragments too weakly, to the slab and to each other. A star marks what is adsorbed. Energies are electronic, with no zero-point energy unless they say so. PET-MAD ran with D3 dispersion. The slab is Rh100, with its lowest 50 atoms held, in a cell of 1.57 nm² by 27.5 Å, with a dipole correction. Its k-mesh is 2×2 shifted for structures and 3×3 for energies, which are extrapolated from a Gaussian smearing of 0.2 eV. Each energy had a search for lower electronic states. rev-vdW-DF2's also tested for a magnet, and the other methods have spin only where it found one. In a bond or a structure the slab's atoms are marked (s) and the layer's (l), and z is from the slab's highest atom under the layer alone. Atoms count as bonded within 1.22 times the sum of their covalent radii plus 0.1 Å, and hollows of different stacking aren't told apart. Wavenumbers are with the slab held still, so by the reduced mass the stretch of a bond to one of its atoms is too low, by up to about half where that atom is much the lighter. The layer is held still too, so the stretch of a heavy atom's bond to one of its light atoms can be several times too low. The layer's copies are spectators, and whatever the equation names is added to them. Every structure has that same count, which stay whole on the slab but are arranged anew, and its energy is taken against the layer alone, as its own search arranged it, which needn't be the lowest way. What is added can squeeze the spectators into the rest of a small cell, which can cost more than on a wide face at this coverage. Only a metal atom that is added, bare or in a complex, may bond to spectators, and not if one of its ligands is their like. Any other bond to one counts as another species, and so as another step. Whether such a layer would form, or last at a process's temperature, isn't tested here. Each reactant and product is at its lowest found, in a cell of its own with the whole layer. But Rh(EtCp)(chd)* was sought by landing the free molecule, so a lower form may lie behind a barrier. A path may pass through such a form, and the values still count from the given one.", "the_layer_alone_in_rev-vdW-DF2": {"copies_by_their_bonds": {"N to 3 Rh": 9}}, "search": "The learned potential PET-MAD began 18 scans and 40 guesses with the bonds half made, tried tops in 64 further arrangements of the spectators, and refined the lowest. DFT tried 3 of its lowest paths, and a lower one may exist. Moves between sites, of the spectators too, are taken to be faster than the step.", "known_errors": ["Against 15 barriers of small molecules on Ru, Rh, Ir and NiAl, derived from measurements (three are those of functionals that match molecular beams, one of them RPBE), the mean absolute error was 0.41 eV (46% of the mean size) in rev-vdW-DF2, 0.50 (55%) in r²SCAN+rVV10, 0.35 (39%) in optB88-vdW and 0.16 (18%) in RPBE. On average rev-vdW-DF2 put the 7 from the gas 0.56 eV (77%) too low, the 5 splittings on the surface 0.29 eV (31%) too low and the 3 recombinations 0.28 eV (22%) too high. In rev-vdW-DF2, 29 differences between them of over 0.2 eV (0.87 on average) were 58% off, and 86% had the right sign. So rev-vdW-DF2 missed our pass mark (0.2 eV and 25%, with differences under 50% off and 85% right in sign). RPBE met it. Trends between faces are barely tested. No measured case had a halogen, a precursor or a large ligand, or was on Mo or a silicide.", "In all 26 whole reactions that were checked against tabulated enthalpies (of metal halides, carbonyls and RuO₄), all four methods put the way from the gaseous precursor to the film too far uphill, by a mean 1.6 to 1.9 eV a molecule (47% to 57% of the mean size). Their spread doesn't show this error, and how it's shared among the steps is unknown.", "That check is of clean faces. Among spectators only two values were checked, water's binding among O on Ru and CO's barrier to burning among O on Rh (with 0.44 of a layer, against the measured 0.5), and the mean absolute error was 0.18 eV (20% of the mean size) in rev-vdW-DF2, 0.33 (37%) in r²SCAN+rVV10, 0.18 (21%) in optB88-vdW and 0.27 (30%) in RPBE. These are too few for a pass.", "A lower arrangement may exist. A fragment that is no step's reactant has seldom had such a start.", "Of 161 random states and tops on covered faces, a search twice as long from another seed found one lower by over 0.1 eV for 29 (18%), by 1.12 eV at most, and only a higher one for 25. It found one for 1 of the 2 that had none.", "In 14 random cases with no spin in the narrower cells, VASP's r²SCAN+rVV10 gave the saddles' heights over their two ends within 0.008 eV of this program's on average (1.0% of their mean size), and 0.04 eV at worst."], "outcome": "The top is a saddle that was converged on DFT's forces, with a negative curvature along its mode. DFT relaxations from its two sides gave the structures before and after it. Those could stop at 0.05 eV/Å, so either may be a shelf and no true minimum.", "top_above_the_reactants_eV": {"covered": {"rev-vdW-DF2": 1.31, "r²SCAN+rVV10": 1.34, "optB88-vdW": 1.38, "RPBE": 1.48, "range": "0.17 eV, 12% of their mean size (0.07 eV without RPBE)"}, "clean": {"rev-vdW-DF2": 0.77, "r²SCAN+rVV10": 0.81, "optB88-vdW": 0.76, "RPBE": 0.61}}, "top_above_the_free_molecule_eV": {"covered": {"rev-vdW-DF2": 0.31, "r²SCAN+rVV10": 0.1, "optB88-vdW": 0.16, "RPBE": 1.9, "range": "1.80 eV, 291% of their mean size (0.21 eV without RPBE)", "signs": "agree"}, "clean": {"rev-vdW-DF2": -0.73, "r²SCAN+rVV10": -1.1, "optB88-vdW": -0.75, "RPBE": 1.16}}, "rise_of_the_top_from_the_clean_face_eV": {"rev-vdW-DF2": 1.04, "r²SCAN+rVV10": 1.19, "optB88-vdW": 0.92, "RPBE": 0.75, "range": "0.44 eV, 45% of their mean size (0.27 eV without RPBE)", "signs": "agree"}, "rates": {"about": "By transition-state theory, at kT/h over the highest in free energy of the top and the two sides, with no tunnelling, diffusion or count of equivalent paths. Where two fragments meet, a constant is per site, and is to be multiplied by both coverages. The adsorbate's atoms vibrate harmonically on a rigid slab, with imaginary modes and those under 50 cm⁻¹ raised to that, which understates the entropy of what is loosely bound. They leave out the layer's own vibrations and the entropy of its arrangements. The products apart have no energy here, so no rise to them is counted.", "°C": [200, 300, 400], "forward": {"rev-vdW-DF2_zero_point_change_to_the_top_eV": -0.19, "rev-vdW-DF2_prefactor_over_the_top_at_300_°C_per_s": "5.6e+12", "log10_rate_constant_per_s": {"rev-vdW-DF2": [0.8, 3.0, 4.5], "r²SCAN+rVV10": [0.5, 2.7, 4.3], "optB88-vdW": [0.0, 2.3, 3.9], "RPBE": [-1.1, 1.4, 3.2], "range": [1.9, 1.6, 1.3], "range_without_RPBE": [0.8, 0.7, 0.6]}}, "from_the_gas": {"about": "Of an ideal gas that is trapped at every collision, and then either leaves or takes this step, on 15 sites a nm². It assumes a free way to where the path begins, which may be a ready hole in the layer, so the real chance may be orders of magnitude lower.", "collisions_per_site_and_s_at_10_Pa": [4900.0, 4400.0, 4100.0], "log10_chance_per_collision_if_the_way_in_is_free": {"rev-vdW-DF2": [-7.2, -6.8, -6.4], "r²SCAN+rVV10": [-4.9, -4.8, -4.7], "optB88-vdW": [-5.7, -5.4, -5.2], "RPBE": [-24.2, -20.7, -18.3], "range": [19.3, 15.9, 13.6], "range_without_RPBE": [2.3, 2.0, 1.7]}}}, "in_rev-vdW-DF2": {"apart": {"Rh(EtCp)(chd)*": "no bond to the slab"}, "along_the_path": {"before": {"eV_against_the_top_on_the_structures_mesh": -1.24, "parting_C27–H29_Å": 1.11, "bonded": "it lies clear of the slab"}, "top": {"eV_against_the_top_on_the_structures_mesh": 0.0, "parting_C27–H29_Å": 1.76, "bonded": "H to 2 Rh"}, "after": {"eV_against_the_top_on_the_structures_mesh": -0.34, "parting_C27–H29_Å": 2.95, "bonded": "H to 3 Rh"}}, "at_the_top": {"bonds_to_the_slab_Å": {"H29–Rh(s)": [1.76, 1.89]}, "own_bonds_Å": {"C2–C6": 1.53, "Rh1–C9": 2.24, "C6–C9": 1.5, "Rh1–C10": 2.22, "C9–C10": 1.44, "Rh1–C12": 2.27, "C10–C12": 1.43, "Rh1–C14": 2.25, "C12–C14": 1.42, "Rh1–C16": 2.2, "C9–C16": 1.43, "C14–C16": 1.44, "Rh1–C18": 2.16, "Rh1–C20": 2.13, "C18–C20": 1.43, "Rh1–C22": 2.19, "C20–C22": 1.43, "C22–C24": 1.51, "C24–C27": 1.51, "Rh1–C30": 2.19, "C18–C30": 1.44, "C27–C30": 1.43}, "bader_charge_e": 0.19, "bader_charges_e": {"Rh1": 0.48, "C2": 0.03, "C6": 0.07, "C9": -0.07, "C10": -0.11, "C12": -0.08, "C14": -0.09, "C16": -0.11, "C18": -0.1, "C20": -0.09, "C22": -0.08, "C24": 0.07, "C27": -0.04, "C30": -0.08}, "work_function_eV": {"the_layer_alone": 3.68, "with_it": 2.91}, "wavenumbers_cm-1": "661i 25 30 40 47 54 76 95 105 117 144 172 214 227 252 278 295 328 346 359 391 425 454 519 551 564 575 600 618 635 762 766 768 796 812 814 831 855 859 874 880 889 902 937 943 970 994 1006 1015 1034 1041 1047 1054 1071 1106 1128 1175 1189 1211 1212 1248 1264 1295 1299 1338 1353 1365 1370 1379 1402 1414 1418 1420 1446 1452 1455 1461 2864 2905 2929 2941 2978 2990 3007 3032 3049 3079 3081 3095 3105 3135 3143 3154", "to_the_nearest_spectators_Å": ["H7–H(l) 2.13", "H5–H(l) 2.40", "H28–N(l) 2.49"], "structure_Å": "Rh1 0.00 0.00 5.10; C2 3.80 0.50 4.26; H3 4.36 0.57 5.20; H4 3.31 -0.49 4.24; H5 4.52 0.54 3.43; C6 2.77 1.62 4.13; H7 2.38 1.64 3.10; H8 3.27 2.60 4.26; C9 1.64 1.53 5.11; C10 0.36 2.19 5.00; H11 0.03 2.81 4.17; C12 -0.40 1.95 6.20; H13 -1.40 2.34 6.41; C14 0.37 1.10 7.03; H15 0.08 0.72 8.01; C16 1.61 0.83 6.36; H17 2.42 0.21 6.75; C18 -1.65 -1.04 4.17; H19 -2.69 -0.69 4.26; C20 -1.05 -1.85 5.18; H21 -1.60 -2.13 6.08; C22 0.33 -2.16 4.99; H23 0.87 -2.62 5.82; C24 0.84 -2.40 3.59; H25 1.93 -2.53 3.58; H26 0.42 -3.33 3.14; C27 0.44 -1.18 2.79; H28 1.20 -0.54 2.35; H29 0.48 -1.92 1.20; C30 -0.79 -0.55 3.14; H31 -1.15 0.26 2.49; Rh(s) -0.80 -1.91 0.00; Rh(s) 1.87 -1.98 -0.08; H(l) 0.50 1.95 2.14; H(l) 5.96 1.96 2.15; N(l) 3.26 -1.17 1.10"}}, "notes": ["Rh(EtCp)(chd)* is bound differently on the clean face (C to 1 Rh (×4)), so the two faces' values are of unlike states.", "In RPBE the reactant lies above the free molecule at this structure, so barriers and rates from that state mean little there."], "run_times": ["a search for a fragment's layers with the learned potential PET-MAD (162 atoms): 2,649 s on 16 vCPUs (AMD EPYC).", "anneals by molecular dynamics, and relaxations with a learned potential, and not DFT (118 atoms): 111 s on one shared H100.", "relaxations with a learned potential, and not DFT (118 atoms): 1 s on one shared H100.", "rev-vdW-DF2 relaxation of a slab in our DFT code, 4 runs (118 atoms): 83 to 121 s each on 16 vCPUs (AMD EPYC).", "rev-vdW-DF2 single point on a slab in our DFT code, with a search for lower electronic states, 4 runs (118 to 149 atoms): 78 to 1,164 s each on 16 vCPUs (AMD EPYC).", "a search for a fragment's poses with the learned potential PET-MAD (131 atoms): 1,600 s on 16 vCPUs (AMD EPYC).", "a search for a step's saddles with the learned potential PET-MAD, 2 runs (131 to 149 atoms): 2,283 to 2,739 s each on 16 vCPUs (AMD EPYC, Intel Xeon).", "a search for a fragment's poses among spectators with the learned potential PET-MAD (149 atoms): 997 s on 16 vCPUs (Intel Xeon).", "rev-vdW-DF2 search for a saddle and its ends in our DFT code, with the learned potential PET-MAD choosing the steps (149 atoms): 2,786 s on 16 vCPUs (AMD EPYC).", "r²SCAN+rVV10 single point on a slab in our DFT code, with a search for lower electronic states, 2 runs (118 to 149 atoms): 411 to 886 s each on 16 vCPUs (AMD EPYC, Intel Xeon).", "optB88-vdW single point on a slab in our DFT code, with a search for lower electronic states, 2 runs (118 to 149 atoms): 148 to 334 s each on 16 vCPUs (AMD EPYC, Intel Xeon).", "RPBE single point on a slab in our DFT code, with a search for lower electronic states, 2 runs (118 to 149 atoms): 116 to 152 s each on 16 vCPUs (AMD EPYC, Intel Xeon).", "rev-vdW-DF2 force constants of an adsorbate by finite differences in our DFT code, 6 runs (149 atoms): 1,225 to 2,309 s each on 16 vCPUs (AMD EPYC, Intel Xeon)."]}